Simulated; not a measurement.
{"film": "amorphous In–Ga oxide (In:Ga = 1:1)", "defect": "an oxygen vacancy", "method": "Plane-wave PAW DFT in VASP 6.6.1, with the potentials In_d, Ga_d_GW, Zn, O and H, at 450 eV, in a periodic amorphous cell of about 72 metal atoms, made self-consistent at the one k-point (¼, ¼, ¼). Each run begins with a rough one in PBEsol, which in a charged cell gives a BRMIX warning, as it starts from neutral atoms. Every run is a single point at a structure that r²SCAN relaxed in our DFT code, in a cell that a learned potential had quenched. A defect's structure is a minimum from a search about one site. It needn't be the lowest there, nor its charge the stable one. The cell has one defect for about 100 O, and a uniform background cancels any charge. Its O are matched to the perfect film's by the least movement, which also names any vacant site, and a distance from the defect is from the nearest of that site and its H. r²SCAN and LAK are meta-GGAs, and HSE06 is a screened hybrid. A quadrupole coupling, as NMR sees it, is C_Q = eQV_zz/h, where V_zz is the largest principal value in size of the electric field gradient at the nucleus, with the atoms at rest and no spin. η is that tensor's asymmetry, from 0 to 1, and near 1 the sign of C_Q means little. Q is 2.85783 for ²H, −25.58 for ¹⁷O, 772 for ¹¹⁵In, 107 for ⁷¹Ga and 122 for ⁶⁷Zn, in mb (Pyykkö, Mol. Phys. 116, 1328, 2018), the last good to 8%. The cores are frozen, so their polarisation is left out. The atoms described are any H, any hydroxyl's O, the nearest metal to any H on metal and, where electrons are trapped, the nearby metal or pair of metals whose spheres gain most s electrons in r²SCAN. Beside an H, those must also match the metals that hold the electrons in our DFT code. If that leaves no O or no metal, the most changed one is added, which is that within 4 Å whose 1s level the defect moves most, up or down. In, Ga and Zn count as bonded to O within 2.65, 2.35 and 2.5 Å, and to H within 2.45, 2.2 and 2.25, and H to O within 1.3.", "film's_making": "The film is modelled by 8 cubic, periodic and stoichiometric cells of 180 atoms, with no surface and no hydrogen of their own. A learned potential cooled each from a melt, at 10 K/ps from 1,900 to 700 K, at no pressure. r²SCAN relaxed the cells to zero pressure, though a cube keeps a shear stress of about 1 GPa, and aged them: it put a vacancy (neutral, and +2) or a proton at each O, or a hydride beside each metal atom, relaxed, undid that and relaxed again, and kept any form that was over 0.04 eV lower with no O–O or metal–metal bond. A wider search can still find lower ones. A sputtered or ALD film isn't made so, and its structure may differ.", "known_errors": "Against PySCF's r²SCAN with all electrons in 11 small molecules, the gradients at In, Ga and Zn were on average 10 to 12% too small with the usual potentials, and 2 to 4% with semicore ones, which free the next s and p shells. With either they were about 4% too small at O, and 3% too large at H. In four cells of amorphous InGaZnO₄, semicore potentials raised In's by 10%, Ga's by 9% and Zn's by 4%. No value here is corrected for that. In five defects' cells with the usual potentials, a cutoff of 600 eV or four k-points moved an element's in r²SCAN by under 1% on average. No larger cell was tried, and no second code has repeated a film.", "lab_check": "Against seven measured couplings of Zn, Ga and O in crystalline oxides and hydroxides, r²SCAN's median miss was 20%, which misses our bar of 15%, LAK's 20% and HSE06's 18%. r²SCAN's were 20 to 26% too small at three Ga, 43% at the one Zn, and up to 17% too large at three O. With semicore potentials, which we tried afterwards, its median miss was 18%. We found none at In or H, or in a film.", "series": "Quadrupole couplings: oxygen vacancies in amorphous In–Ga oxide (In:Ga = 1:1)", "cell": {"name": "cell 5, site 122", "atoms_with_no_defect": "In36 Ga36 O108", "side_Å": 13.21, "film's_density_g/cm³": 6.02}, "charge": "+2", "metals_about_the_vacant_site_in_the_perfect_film": "Ga3", "atoms_within_4_Å_of_the_defect_or_described_below,_by_their_numbers_in_this_cell,_xyz_in_Å": "the vacant site: 0.00 0.00 0.00; O 152: 0.55 -0.06 1.47; Ga 45: 0.59 1.76 1.12; Ga 68: 1.70 -1.23 0.60; O 156: -2.37 0.31 -0.96; Ga 44: -2.57 -0.87 0.49; O 84: -0.84 2.62 0.41; Ga 55: -1.67 2.06 -1.10; O 139: 2.84 -0.69 -0.80; O 137: 1.14 -2.85 0.08; O 95: 2.12 2.25 0.22; O 171: -1.79 -2.58 0.60; O 161: -2.40 -0.09 2.16; O 100: -0.53 2.25 -2.56; O 174: 0.26 -0.59 -3.42; Ga 52: -0.50 -3.41 -0.50; In 15: -0.64 -0.45 3.40; O 159: -1.07 -2.92 -2.15; In 6: 2.31 -0.70 -2.95; O 122: 0.39 2.82 2.65; O 157: 3.17 -1.38 1.80", "nuclei": [{"nucleus": "¹⁷O of atom 157", "is": "the most changed O within 4 Å", "neighbours_(and_how_many_O_each_metal_has)": "Ga at 1.90 Å (4 O), Ga at 1.94 Å (4 O), Ga at 2.03 Å (6 O), In at 2.38 Å (6 O)", "from_the_defect_Å": 3.9, "in_the_perfect_film": "Ga at 1.95 Å (6 O), Ga at 2.00 Å (5 O), Ga at 2.02 Å (5 O), In at 2.33 Å (6 O)", "moved_from_there_Å": 0.1, "in_the_perfect_film_in_r²SCAN": {"C_Q_MHz": 2.73, "η": 0.5}, "C_Q_MHz": {"r²SCAN": 3.32, "LAK": 3.15, "HSE06": 3.42}, "η": {"r²SCAN": 0.49, "LAK": 0.52, "HSE06": 0.46}}, {"nucleus": "¹¹⁵In of atom 15", "is": "the most changed metal within 4 Å", "neighbours": "O at 2.05, 2.10, 2.18, 2.25 and 2.30 Å; nearest metal Ga at 3.29 Å", "from_the_defect_Å": 3.49, "in_the_perfect_film": "O at 2.04, 2.05, 2.16, 2.18 and 2.27 Å; nearest metal Ga at 3.29 Å", "moved_from_there_Å": 0.23, "in_the_perfect_film_in_r²SCAN": {"C_Q_MHz": -100, "η": 0.99}, "C_Q_MHz": {"r²SCAN": 152, "LAK": 149, "HSE06": 161}, "η": {"r²SCAN": 0.4, "LAK": 0.4, "HSE06": 0.37}}], "other_atoms_within_4_Å": {"columns": "the atom (and its neighbours), its distance from the defect in Å, C_Q in MHz in the perfect film in r²SCAN, the same here in r²SCAN, LAK and HSE06, and η here in r²SCAN", "rows": ["O 152 (InGa2, was InGa3) 1.57 1.73 5.56 5.22 5.78 0.38", "Ga 45 (4 O, was 5 O) 2.17 -11.4 -10.6 -10.5 -11.2 0.45", "Ga 68 (4 O, was 5 O) 2.18 -8.9 16.9 17.0 17.7 0.73", "O 156 (InGa2) 2.58 5.05 5.53 5.16 5.73 0.73", "Ga 44 (4 O) 2.76 -11.0 16.8 16.9 17.4 0.11", "O 84 (Ga3) 2.78 5.14 5.39 4.98 5.62 0.38", "Ga 55 (4 O) 2.87 9.1 7.8 7.7 8.1 0.85", "O 139 (In2Ga2) 3.03 3.40 3.28 3.15 3.37 0.68", "O 137 (Ga3) 3.07 5.89 6.27 5.86 6.48 0.56", "O 95 (InGa2) 3.10 5.75 5.92 5.51 6.17 0.63", "O 171 (InGa2) 3.20 4.53 3.65 3.41 3.83 0.75", "O 161 (In2Ga) 3.23 5.44 6.12 5.69 6.38 0.26", "O 100 (In2Ga) 3.45 6.20 6.16 5.71 6.42 0.18", "O 174 (In2Ga) 3.48 5.45 5.11 4.58 5.40 0.15", "Ga 52 (4 O) 3.48 -13.2 -13.4 -13.4 -13.9 0.47", "O 159 (InGa2) 3.78 4.56 4.73 4.30 4.96 0.45", "In 6 (5 O) 3.81 -247 228 225 243 0.94", "O 122 (InGa2, was In2Ga2) 3.89 2.62 3.76 3.53 3.93 0.55"]}, "run_times": ["r²SCAN ground state, with core levels and field gradients, in VASP, 2 runs (179 to 180 atoms): 792 to 880 s each on 16 vCPUs (AMD EPYC, Intel Xeon).", "LAK ground state, with core levels and field gradients, in VASP (179 atoms): 900 s on 16 vCPUs (AMD EPYC).", "HSE06 ground state, with core levels and field gradients, in VASP (179 atoms): 8,007 s on 16 vCPUs (AMD EPYC)."]}